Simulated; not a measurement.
{"formula": "YNi2As2", "space_group": "P4/nmm", "property": "orbital make-up of the electronic states", "method": {"name": "r²SCAN, with Löwdin's projections of the states", "program": "our DFT code", "known_error": "In our tests on 61 crystals, our DFT code and VASP agreed within 0.05 eV on a centre and 1 point on a share nine times in ten, but another choice of orbitals often changes a share by 10 to 60% of itself, and typically moves a centre by 0.1 eV, or by 0.3 for an early metal's d and 0.7 for a metal's p."}, "notes": ["Our DFT code projects the states on free atoms' orbitals, made orthogonal by Löwdin's method, and our own script averages over energy, so counts and shares are approximate.", "A shell's centre is the mean energy of the middle 80% of its filled states, over all its element's atoms, and its marks are the means around their 10% and 90% points. Its count includes its share of the bonds, so a formally empty shell has one too.", "Energies are from the Fermi level, and states are counted down to −12 eV, or −17 for Y 4d, As 4s and As 4p. A shell may have gaps between its marks, so its centre is a mean and needn't be a level. Weight in a distant band can pull a mark far out, and the centre too.", "Densities of states are of both spins, and are converged to about 5%, except beside narrow peaks and in dips. Those at the Fermi level are averaged over about 0.1 eV, so beside a steep edge they take in its tail.", "The rest of the states lies in shells that aren't named, such as most elements' outer s, or in no orbital, as between the atoms. Most metals' empty p shells aren't projected on, so their neighbours' counts and shares take in part of that weight.", "The d shell of Y is wide enough to take in part of the neighbours' states, so its weight in the filled states and at the Fermi level can be too high."], "caution": "The crystal's structure or ground state is in some doubt; see the notes after the results.", "values": {"filled_shells": {"Y 4d": {"electrons_per_atom": 2.2, "centre_eV": null, "lower_mark_eV": null, "upper_mark_eV": -0.6}, "Ni 3d": {"electrons_per_atom": 8.9, "centre_eV": -2.31, "lower_mark_eV": -4.3, "upper_mark_eV": -0.9}, "As 4s": {"electrons_per_atom": 1.6, "centre_eV": -12.12, "lower_mark_eV": -13.8, "upper_mark_eV": -6.7}, "As 4p": {"electrons_per_atom": 3.8, "centre_eV": -4.62, "lower_mark_eV": -6.8, "upper_mark_eV": -1.5}}, "states_at_the_fermi_level_per_eV_per_atom": 0.33, "mean_states_per_eV_per_atom_in_ranges_from_the_fermi_level": {"−1.5 to 0 eV": 0.65, "−0.3 to 0 eV": 0.36, "0 to 0.3 eV": 0.36, "0 to 1.5 eV": 0.31}, "shares_at_the_fermi_level_percent": {"Ni 3d": 50, "As 4p": 25, "Y 4d": 18, "As 4s": 3, "the rest": 5}, "states_at_the_fermi_level_per_eV_per_atom_of_its_element": {"Y 4d": 0.31, "Ni 3d": 0.41, "As 4s": 0.021, "As 4p": 0.21}}, "structure": {"origin_choice": 2, "cell": {"a": 4.133, "c": 9.3}, "sites": [["Y", "2c", 0.25, 0.25, 0.2473], ["Ni", "2a", 0.75, 0.25, 0], ["Ni", "2c", 0.25, 0.25, 0.6204], ["As", "2b", 0.75, 0.25, 0.5], ["As", "2c", 0.25, 0.25, 0.87]], "relaxed_in": "r²SCAN", "starting_structure": "a calculated one from the Open Quantum Materials Database"}, "ground_state": {"method": "r²SCAN", "program": "our DFT code", "energy_above_hull_meV_per_atom": 47, "magnetic_order": "none"}, "notes_on_the_results": {"notes": ["Part of Y 4d lies far down, among the s bands, which pull its lower mark down to −9.9 eV, and can pull its centre too, which comes out at −3.28 eV, so neither is given as a value.", "Within 1.5 eV of the Fermi level the density of states, per eV and atom and averaged over about 0.1 eV, is highest (1.06) at the lower end of that range. Within 1.5 eV of the Fermi level it is lowest (0.18) at +1.15 eV.", "The remaining notes are on the crystal's structure and ground state.", "Learned potentials relaxed some other structures of this formula and put them higher, and DFT didn't calculate them, so one may still be lower."]}, "run_times": {"this_property": ["Our DFT code, r²SCAN single point with density of states (10 atoms, 324 k-points, 1,792-point k-mesh for the density of states): 17 s on 16 vCPUs (AMD EPYC)."]}}